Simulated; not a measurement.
{"formula": "ZrCl4", "space_group": "P2/c", "property": "the formation energy and the cohesive energy", "method": {"name": "the RPA on formation and cohesion, starting from the crystal as relaxed in r²SCAN+rVV10", "program": "VASP 6.6.1", "as_run": ["VASP calculated the energy by the RPA, with exact exchange, on r²SCAN's orbitals, for the structure that r²SCAN+rVV10 relaxed, and moved no atom."], "by_quantity": ["formation energy: RPA; from hcp Zr", "cohesive energy: RPA"], "in_general": "Exact exchange plus correlation in the random-phase approximation (RPA), on r²SCAN's orbitals, for the relaxed crystal, its elements and most free atoms, without vibrations. It takes metals and magnets. In our tests it missed 41 measured formation enthalpies by 0.05 eV per atom on average, and r²SCAN by 0.07. Twelve light insulators' cohesive energies were 0.1 to 0.4 eV per atom below the measurements in Goldzak et al. (2022). VASP gives the exchange and correlation energies. In a second check, our DFT code repeats them for the crystal and most elements, but no free atom. Our own scripts combine and extrapolate runs with several cutoffs, k-meshes, boxes and frozen cores.", "caveats": ["The error is judged from the changes with the k-mesh and from tests against a second program. The cohesive energy's error also has an allowance for the free atoms, which is largest, and partly a guess, for an open d shell. Both errors leave out the RPA's own error.", "The RPA's orbitals, r²SCAN's and not PBEsol's, were chosen here partly because they matched measured energies and volumes slightly better, in tests that may have included this crystal.", "A structure of 1931 has it as cubic. This is the accepted monoclinic one, with chains of octahedra."]}, "notes": ["VASP calculated the energy by the RPA, with exact exchange, on r²SCAN's orbitals, for the structure that r²SCAN+rVV10 relaxed, and moved no atom.", "The error is judged from the changes with the k-mesh and from tests against a second program. The cohesive energy's error also has an allowance for the free atoms, which is largest, and partly a guess, for an open d shell. Both errors leave out the RPA's own error. Between two forms of one formula the elements cancel, which usually leaves an error of 0.01 to 0.025 eV per atom. The calculations went as far as 24 k-points for ZrCl₄, with reduced cutoffs on the finest mesh."], "values": {"formation_energy_by_the_RPA_in_eV_per_atom": "-1.99 (from hcp Zr)", "cohesive_energy_by_the_RPA_in_eV_per_atom": 4.11}, "structure": {"cell": {"a": 6.307, "b": 7.341, "c": 6.214, "beta": 109.05}, "sites": [["Zr", "2e", 0, 0.1672, 0.25], ["Cl", "4g", 0.2306, 0.1093, 0.9973], ["Cl", "4g", 0.2572, 0.3684, 0.4852]], "relaxed_in": "r²SCAN+rVV10", "starting_structure": "a measured one from the Crystallography Open Database"}, "notes_on_the_results": {"notes": ["Formation energy by the RPA: −1.99 ± 0.03 eV per atom, from hcp Zr (space group P6_3/mmc) and Cl₂ molecules, whose energies were found beforehand. Solid Zr is as r²SCAN+rVV10 relaxed it.", "r²SCAN+rVV10 itself gives a formation energy of −2.161 eV per atom, from ω-Zr (space group P6/mmm, lower in r²SCAN+rVV10 than its usual form).", "Cohesive energy by the RPA: 4.11 ± 0.07 eV per atom, from free atoms, without zero-point motion. For comparison, it gives 5.9 ± 0.3 for hcp Zr and 1.16 for Cl₂ molecules, in eV per atom.", "r²SCAN+rVV10 itself gives a cohesive energy of 4.41 eV per atom. On the same structure as the RPA, exact exchange alone gives 2.9 eV per atom."], "on_the_method": {"uncertainty_of_the_calculation": {"formation energy": "0.03 eV per atom", "cohesive energy": "0.07 eV per atom"}}}, "run_times": {"this_calculation": ["Choice of k-meshes: 3 s on 4 vCPUs (AMD EPYC).", "VASP, r²SCAN ground state, 4 runs (10 atoms): from 28 s (4 k-points) to 2.7 min (6×6×6 k-mesh) on 16 vCPUs, summing to 4.4 min.", "VASP, RPA@r²SCAN total energy with its ground state (10 atoms, 4 k-points, 460 eV cutoff, all bands, 307 eV response cutoff): 57 min on 32 vCPUs (AMD EPYC).", "VASP, RPA@r²SCAN total energy at reduced cutoffs with its ground state (10 atoms, 4 k-points, 380 eV cutoff, bands to 220 eV, 150 eV response cutoff): 7.4 min on 16 vCPUs (Intel Xeon).", "VASP, RPA@r²SCAN total energy at reduced cutoffs with its ground state, 2 runs (10 atoms, 380 eV cutoff, bands to 220 eV, 150 eV response cutoff): 23 min (12 k-points) and 32 min (24 k-points) on 32 vCPUs (AMD EPYC).", "Together these used 63 vCPU-hours."]}}